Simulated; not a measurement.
{"formula": "TlYSe2", "space_group": "P6_3/mmc", "property": "electric field gradients and quadrupole couplings", "method": {"name": "r²SCAN+rVV10", "program": "dft", "known_error": "In our tests on 74 crystals, 83 quadrupole couplings of various elements lay typically 10% from the measured ones, and within 25% four times in five, though small ones can be far off."}, "notes": ["The gradients are for atoms at rest. Vzz is the tensor's principal value of largest size.", "Spin–orbit coupling is left out, which can move the gradients at and beside Tl. In our tests it moved some heavy elements' by next to nothing, and Bi's in Bi₂Se₃ by over half.", "We haven't compared a gradient at Tl with measurement, so the known error doesn't cover it.", "The remaining notes are on the crystal's structure and ground state.", "The gap in r²SCAN+rVV10 is typically 20 to 30% too narrow, by our tests.", "With spin–orbit coupling a gap in r²SCAN+rVV10 is usually too narrow, so it needn't be nearer the real one than the gap without."], "structure": {"cell": {"a": 4.129, "c": 15.464}, "sites": [["Tl", "2c", "1/3", "2/3", 0.25], ["Y", "2a", 0, 0, 0], ["Se", "4f", "1/3", "2/3", 0.603]], "relaxed_in": "r²SCAN+rVV10", "starting_structure": "a calculated one from the Alexandria database"}, "values": {"sites": {"Tl": {"Vzz_1e21_V_per_m2": -7.37, "asymmetry": 0.0}, "Y": {"Vzz_1e21_V_per_m2": 0.72, "asymmetry": 0.0}, "Se": {"Vzz_1e21_V_per_m2": 2.25, "asymmetry": 0.0, "Vzz_axis": "along c"}}}, "ground_state": {"method": "r²SCAN+rVV10", "program": "dft", "energy_above_hull_meV_per_atom": 0, "magnetic_order": "none"}, "notes_on_the_results": {"notes": ["By Löwdin's projections, Se's p orbital along the axis of Vzz holds 1.55 electrons, and the two across it 1.59 each on average. These counts move charge from anions to cations, so they compare only between sites with like neighbours, and to about 0.03 electron. In our tests an imbalance of under 0.2 electron followed the gradient poorly."]}, "run_times": {"this_property": ["r²SCAN+rVV10 single point with electric field gradients (8 atoms, 243 k-points): 20 s on 4 vCPUs (Intel Xeon).", "r²SCAN+rVV10 single point (8 atoms, 243 k-points): 20 s on 4 vCPUs (Intel Xeon).", "Together these used 2.7 vCPU-minutes."]}}